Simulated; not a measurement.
{"series": "AlH(CH3)2Cl* → Al(CH3)2Cl* + H*, on the clean faces of conductors", "what_changes": "the face", "about": "These values are gathered from the members' own records, and the series may have further members that aren't given here. A pair of members is compared in the methods that have both. The methods disagree on it if two put it in opposite orders, each by more than any stated margin, and it's otherwise too close to tell if one is within that margin. Signs are counted likewise. A percentage is null where the mean size is within the margin. Agreement between methods doesn't show that they're right.", "quantities": [{"quantity": "the reaction's energy, in eV", "methods_and_checks": ["Plane-wave PAW DFT. rev-vdW-DF2 made the structures and vibrations, from starts that learned potentials proposed, and r²SCAN+rVV10, optB88-vdW and RPBE are single points on those structures. optB88-vdW is close kin to rev-vdW-DF2, so their agreement shows little, and RPBE has no dispersion, so it binds large fragments too weakly. A star marks what is adsorbed. Each fragment is alone in its cell on a clean face, where a film that grows is crowded and rough. Energies are electronic, with no zero-point energy unless they say so. Against 9 binding energies of H, O and small molecules on Ru, Rh and Ir, derived from measurements, the mean absolute error was 0.33 eV (29% of the mean size) in rev-vdW-DF2, 0.49 (43%) in r²SCAN+rVV10, 0.33 (29%) in optB88-vdW and 0.29 (25%) in RPBE. In rev-vdW-DF2, all of them were too strong. RPBE's error is mostly that of NH₃ and two alkanes, which it binds too weakly or not at all. In rev-vdW-DF2, 7 differences between them of over 0.2 eV (0.61 on average) were 25% off, and 100% had the right sign. So rev-vdW-DF2 missed our pass mark (0.2 eV and 25%, with differences under 50% off and 85% right in sign). Trends between faces are barely tested. No measured case had a halogen, a precursor or a large ligand, or was on Mo or a compound. In all 26 whole reactions that were checked against tabulated enthalpies (of metal halides, carbonyls and RuO₄), all four methods put the way from the gaseous precursor to the film too far uphill, by a mean 1.6 to 1.9 eV a molecule (47% to 57% of the mean size). Their spread doesn't show this error, and how it's shared among the steps is unknown."], "members": [{"member": "Al₃Sc(111)", "note": "Al(CH3)2Cl* is taken as it lands from the gas, with no full bond from its Al to the slab. A form with one may be much lower, and may be the one in which it lands on another face.", "rev-vdW-DF2": -0.24, "r²SCAN+rVV10": -0.27, "optB88-vdW": -0.2, "RPBE": -0.25}, {"member": "Al₃Ta(110)", "rev-vdW-DF2": 0.06, "r²SCAN+rVV10": -0.07, "optB88-vdW": 0.21, "RPBE": 0.31}, {"member": "Al₃Ti(110)", "rev-vdW-DF2": 0.18, "r²SCAN+rVV10": 0.28, "optB88-vdW": 0.19, "RPBE": 0.15}, {"member": "CoAl(110)", "rev-vdW-DF2": -0.39, "r²SCAN+rVV10": -0.29, "optB88-vdW": -0.34, "RPBE": -0.35}, {"member": "IrAl(110)", "note": "AlH(CH3)2Cl* is 1.25 eV higher in rev-vdW-DF2 in the lowest pose found with no bond past the usual limit.", "rev-vdW-DF2": -0.08, "r²SCAN+rVV10": -0.03, "optB88-vdW": -0.1, "RPBE": -0.1}, {"member": "NiAl(100)", "rev-vdW-DF2": -0.09, "r²SCAN+rVV10": -0.11, "optB88-vdW": -0.11, "RPBE": -0.15}, {"member": "NiAl(110)", "rev-vdW-DF2": -0.7, "r²SCAN+rVV10": -0.89, "optB88-vdW": -0.55, "RPBE": -0.49}, {"member": "Ni₂Al₃(10-11)", "rev-vdW-DF2": -0.05, "r²SCAN+rVV10": -0.04, "optB88-vdW": -0.01, "RPBE": 0.02}, {"member": "RhAl(110)", "note": "AlH(CH3)2Cl* is 1.09 eV higher in rev-vdW-DF2 in the lowest pose found with no bond past the usual limit.", "rev-vdW-DF2": -0.01, "r²SCAN+rVV10": 0.02, "optB88-vdW": -0.01, "RPBE": -0.02}, {"member": "RuAl(100)", "rev-vdW-DF2": 0.33, "r²SCAN+rVV10": 0.45, "optB88-vdW": 0.27, "RPBE": 0.2}, {"member": "RuAl(110)", "rev-vdW-DF2": -0.53, "r²SCAN+rVV10": -0.55, "optB88-vdW": -0.54, "RPBE": -0.62}, {"member": "γ-TiAl(110)", "note": "AlH(CH3)2Cl* is 0.19 eV higher in rev-vdW-DF2 in the lowest pose found with no bond past the usual limit.", "rev-vdW-DF2": -0.48, "r²SCAN+rVV10": -0.45, "optB88-vdW": -0.5, "RPBE": -0.55}, {"member": "η₂-CuAl(001)", "rev-vdW-DF2": 0.03, "r²SCAN+rVV10": -0.04, "optB88-vdW": 0.1, "RPBE": 0.17}, {"member": "θ-CuAl₂(001)", "rev-vdW-DF2": 0.19, "r²SCAN+rVV10": 0.22, "optB88-vdW": 0.19, "RPBE": 0.14}, {"member": "θ-CuAl₂(101)", "note": "AlH(CH3)2Cl* is 0.10 eV higher in rev-vdW-DF2 in the lowest pose found with no bond past the usual limit.", "rev-vdW-DF2": -0.19, "r²SCAN+rVV10": -0.19, "optB88-vdW": -0.2, "RPBE": -0.21}]}, {"quantity": "the barrier, as the rise from the reactants to the highest of them, the top and the products, in eV"}]}